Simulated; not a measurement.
{"formula": "Ru2AlB2", "space_group": "I4/mmm", "property": "plasma frequency and Fermi velocity", "method": {"name": "r²SCAN", "program": "The DFT code and BoltzTraP2 26.3.1", "known_error": "In our tests on 28 metals, its plasma frequencies missed the measured ones by 13% in the median and were mostly too high, most of all in the magnets Fe and FeSn, at 1.7 and 2.6 times the measured."}, "notes": ["BoltzTraP2 interpolated the bands from 2208 irreducible k-points. The sums over the Fermi surface are at 300 K, without spin–orbit coupling. The plasma frequency is Drude's, unscreened. All electrons are taken to have one mean free path λ, which isn't calculated. Correlations that make electrons heavier are left out."], "structure": {"cell": {"a": 2.89, "c": 12.815}, "sites": [["Ru", "4e", 0, 0, 0.3774], ["Al", "2a", 0, 0, 0], ["B", "4d", 0, 0.5, 0.25]], "relaxed_in": "r²SCAN", "starting_structure": "a calculated one from the Alexandria database"}, "values": {"plasma_frequency_eV": 5.04, "rms_fermi_velocity_1e5_m_per_s": 6.21, "resistivity_times_mean_free_path_1e-16_ohm_m2": 13.1, "lowest_plasma_frequency_eV": 0.65, "highest_plasma_frequency_eV": 6.16, "resistivity_times_mean_free_path_along_best_axis_1e-16_ohm_m2": 8.79, "resistivity_times_mean_free_path_along_worst_axis_1e-16_ohm_m2": 764}, "ground_state": {"method": "r²SCAN", "program": "dft", "energy_above_hull_meV_per_atom": 96, "magnetic_order": "none"}, "notes_on_the_results": {"notes": ["The plasma frequency is 6.16 eV in the ab plane and 0.65 along c, with a root mean square of 5.04. On their own k-mesh, these sums have 0.27 states per eV and atom at the Fermi level.", "The resistivity times λ is 8.79 × 10⁻¹⁶ Ω m² in the ab plane and 764 along c, with a harmonic mean of 13.1."]}, "run_times": {"this_property": ["r²SCAN single point with band energies, 5 runs (5 atoms, 800 k-points): from 11 s (bands at 335 k-points) to 22 s (bands at 320 k-points) on 4 vCPUs (Intel Xeon), summing to 80 s.", "r²SCAN single point with band energies, 2 runs (5 atoms, 800 k-points): 9 s (bands at 918 k-points) and 11 s (bands at 2,208 k-points) on 16 vCPUs (Intel Xeon).", "BoltzTraP2, band interpolation and Boltzmann transport, 4 runs (5 atoms, 4 bands): from 7 s (157 irreducible k-points) to 47 s (2,208 irreducible k-points) on 4 vCPUs (AMD EPYC), summing to 75 s.", "Together these used 16 vCPU-minutes."]}}